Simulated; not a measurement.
{"reaction": "Pd(CO)4 → Pd(CO)3 + CO", "what": "Loss of CO from tetracarbonylpalladium as a neutral molecule, in the gas", "ligands": {"CO": "carbonyl"}, "about": "Each species is calculated as one uncharged molecule in vacuum, in its lowest form found, whatever its form in a real solid, liquid or vapour. Molecules are chosen to fill series, and some have never been made.", "series": ["Loss of CO from M(CO)4 as a neutral molecule, in the gas", "Loss of L from PdL4 as a neutral molecule, in the gas", "Loss of CO from Pd(CO)ₙ as a neutral molecule, in the gas"], "method": {"program": "The DFT code, in Gaussian basis sets, with all electrons and scalar relativity (X2C).", "structures": "Shapes, conformers and spins were searched with the learned potential OrbMol-v2. The lowest few of each spin were then relaxed in PBE0-D3(BJ), which also gave the harmonic vibrations. That used x2c-TZVPPall on C and H, and the energies' basis on other atoms.", "energies": "Single points on those structures, each with a search for lower electronic states, in x2c-TZVPPall (quadruple zeta from K on) with added diffuse functions, and with no counterpoise correction. Open shells are unrestricted, and so is a singlet where that lowers it. Each species has the spin that is lowest in ωB97M-V, which is the main method. ωB97M(2) is a double hybrid.", "CCSD(T)": "On restricted Hartree–Fock orbitals, in x2c-TZVPPall, plus MP2's change on going to x2c-QZVPPall with added diffuse functions. Hf to Hg instead have cc-pwCVTZ-PP and cc-pwCVQZ-PP, with core potentials. The valence is correlated, with any shells just under it, and the rest is frozen. It isn't extrapolated to a complete basis.", "thermal_terms": "An ideal gas at 1 bar, of rigid rotors with PBE0-D3(BJ)'s unscaled harmonic vibrations. The entropy of modes under about 100 cm⁻¹ is damped by Grimme's formula. Only one conformer counts, so entropies and free energies of floppy molecules are rough. All the methods share these terms, and the spin–orbit shift.", "charges_and_bond_orders": "Intrinsic charges and spin populations come from the DFT code's own form of intrinsic atomic orbitals, and bond orders are Wiberg–Mayer indices in similar orbitals.", "spin_orbit_coupling": "Its shift is that of self-consistent two-component PBE0, in a triple-zeta basis with spin–orbit core potentials on heavy atoms. A light degenerate radical has its first-order lowering instead, and a free F, Cl or Br atom has its hydride's shift plus that lowering (an atom's from the DFT code's built-in PBE atom)."}, "check_against_measurements": "This reaction counts as unchecked, as the check had too few cases like it. On 25 measured binding enthalpies of neutral ligands (mostly CO on transition metals, and amines and ethers on group 13), ωB97M-V is off by a mean of 13 kJ/mol (12%), and misses the marks that were set beforehand.", "check_of_the_search": "Of 139 random reactions that were searched again, with 2.5 times the effort and other random starts, 0 of 263 species and 2 of 32 saddles came out over 4 kJ/mol lower. The largest fall in a barrier was 41 kJ/mol (13%). The reaction enthalpies moved by a mean of 0.1 kJ/mol (0.04%). That leaves out 1 whose repeat hadn't ended.", "products_less_reactants": {"enthalpy_at_298_K_kJ_per_mol": {"ωB97M-V": 33.9, "PBE0-D3(BJ)": 46.4, "r²SCAN-D4": 58.8, "ωB97M(2)": 51.6, "CCSD(T)": 42.4}, "agreement": "The 5 values agree on its sign. They span 25 kJ/mol, or 73% of ωB97M-V's.", "its_parts_kJ_per_mol": {"ωB97M-V electronic energy": 38.4, "spin–orbit shift": 0.2, "PBE0-D3(BJ) zero-point energy": -5.6, "heating to 298 K": 1.0}, "PBE0-D3(BJ)_entropy_at_298_K_J_per_mol_K": 149, "ωB97M-V_Gibbs_energy_at_1_bar_kJ_per_mol": {"298 K": -10, "500 K": -42, "700 K": -73}, "D3(BJ)_dispersion's_part_of_PBE0's_value_kJ_per_mol": 6.8}, "the_broken_bond_in_PBE0-D3(BJ)": {"ligand": "CO", "distances_Å": {"Pd–C": 2.001}, "bond_order": 0.56, "relaxed_force_constant_N_per_m": 129, "ligand's_intrinsic_charge_e": -0.15, "ligand's_Bader_charge_e": -0.08, "electronic_energy_to_part_the_unrelaxed_fragments_kJ_per_mol": 105, "their_relaxation_afterwards_kJ_per_mol": {"the rest": -54, "the ligand": 0}}, "ceilings_on_the_rate": {"method": "A rough ceiling, as no path was searched: the equilibrium constant, times the rate at which the two products would rejoin if every collision of hard spheres 5 Å across did so, and at most kT/h. A barrier to rejoining, a change of spin or the need to line up makes the real rate lower, perhaps by powers of ten. It's the forward rate alone, in the high-pressure limit, so a small molecule at a reactor's pressure can be far slower, and a surface far faster. The rates aren't checked against measurements, and an error of 10 kJ/mol changes one 8-fold at 300 °C. The methods share their entropies, whose error can be tenfold too, and isn't in the spread.", "200 °C": {"log10_of_the_rate_per_s": {"ωB97M-V": 13.0, "PBE0-D3(BJ)": 12.7, "r²SCAN-D4": 11.3, "ωB97M(2)": 12.1, "CCSD(T)": 13.0}, "spread_across_methods_in_powers_of_ten": 1.7, "at the cap that kT/h sets": ["ωB97M-V", "CCSD(T)"]}, "300 °C": {"log10_of_the_rate_per_s": {"ωB97M-V": 13.1, "PBE0-D3(BJ)": 13.1, "r²SCAN-D4": 12.4, "ωB97M(2)": 13.1, "CCSD(T)": 13.1}, "spread_across_methods_in_powers_of_ten": 0.6, "at the cap that kT/h sets": ["ωB97M-V", "PBE0-D3(BJ)", "ωB97M(2)", "CCSD(T)"]}, "400 °C": "In every method it's at the cap that kT/h sets, 10^13.1 per s, so the energies don't limit it."}, "species": [{"species": "Pd(CO)4", "name": "tetracarbonylpalladium", "formula": "C4O4Pd", "spin": "singlet", "starts_relaxed": {"by the learned potential": 16, "by DFT, until clearly higher": 1}, "in_PBE0-D3(BJ)": {"bonds_to_the_centre": [{"ligand": "CO", "count": 4, "distances_Å": {"Pd–C": 2.001}, "bond_order": 0.56, "relaxed_force_constant_N_per_m": 129, "ligand's_intrinsic_charge_e": -0.15}], "angles_degrees": {"C–Pd–C": [109, 110]}, "centre's_charge_e": {"intrinsic": 0.6, "Bader": 0.32}, "dipole_moment_D": 0.0, "highest_filled_level_eV": -7.58, "orbital_gap_eV": 6.62, "zero_point_energy_kJ_per_mol": 76.6, "entropy_at_298_K_J_per_mol_K": 427, "strongest_harmonic_infrared_bands_[cm⁻¹,km/mol]": [[286, 159], [418, 10], [2156, 2726]], "atoms_Å": "Pd 0.000 0.000 0.000; C -1.921 -0.541 0.136; O -3.007 -0.847 0.213; C 0.598 0.774 1.746; O 0.935 1.211 2.733; C 0.205 1.370 -1.444; O 0.319 2.145 -2.260; C 1.114 -1.604 -0.437; O 1.741 -2.512 -0.683"}}, {"species": "Pd(CO)3", "name": "tricarbonylpalladium", "formula": "C3O3Pd", "spin": "singlet", "starts_relaxed": {"by the learned potential": 16, "by DFT, until clearly higher": 3}, "in_PBE0-D3(BJ)": {"bonds_to_the_centre": [{"ligand": "CO", "count": 3, "distances_Å": {"Pd–C": 1.966}, "bond_order": 0.64, "relaxed_force_constant_N_per_m": 166, "ligand's_intrinsic_charge_e": -0.12}], "angles_degrees": {"C–Pd–C": [120]}, "centre's_charge_e": {"intrinsic": 0.37, "Bader": 0.28}, "dipole_moment_D": 0.0, "highest_filled_level_eV": -7.57, "orbital_gap_eV": 5.09, "zero_point_energy_kJ_per_mol": 57.5, "entropy_at_298_K_J_per_mol_K": 378, "strongest_harmonic_infrared_bands_[cm⁻¹,km/mol]": [[336, 166], [360, 1], [454, 8], [2146, 2380]], "atoms_Å": "Pd 0.000 0.000 0.000; C -0.664 0.043 -1.850; O -1.046 0.067 -2.915; C 1.559 1.085 0.511; O 2.456 1.708 0.805; C -0.894 -1.127 1.341; O -1.409 -1.774 2.113"}}, {"species": "CO", "name": "carbon monoxide", "formula": "CO", "smiles": "[C-]#[O+]", "spin": "singlet"}], "run_times": ["search over shapes, conformers and spins, with the learned potential OrbMol-v2, 3 runs (2 to 9 atoms): 11 to 32 s each on 4 vCPUs (AMD EPYC, Intel Xeon).", "PBE0-D3(BJ) relaxations and vibrations, in the DFT code, 3 runs (2 to 9 atoms): 6 to 459 s each on 4 vCPUs (AMD EPYC).", "single points in four functionals, with PBE0's charges and bond orders, in the DFT code, 3 runs (2 to 9 atoms): 9 to 143 s each on 4 vCPUs (AMD EPYC).", "PBE0 single points without and with spin–orbit coupling, in the DFT code, 3 runs (2 to 9 atoms): 3 to 15 s each on 4 vCPUs (AMD EPYC).", "CCSD(T) in a triple-zeta basis, and MP2 in a quadruple-zeta one, in the DFT code, 2 runs (7 to 9 atoms): 54 to 188 s each on 16 vCPUs (AMD EPYC).", "CCSD(T) in a triple-zeta basis, and MP2 in a quadruple-zeta one, in the DFT code (2 atoms): 3 s on 4 vCPUs (AMD EPYC).", "PBE0-D3(BJ) single points of the two unrelaxed fragments, in the DFT code (7 atoms): 11 s on 4 vCPUs (AMD EPYC)."]}